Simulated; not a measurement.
{"film": "amorphous In–Ga–Zn oxide (In:Ga:Zn = 1:4:1)", "defect": "one added H", "method": "Plane-wave PAW DFT in VASP 6.6.1, with the potentials In_d, Ga_d_GW, Zn, O and H, at 450 eV, in a periodic amorphous cell of about 72 metal atoms, made self-consistent at the one k-point (¼, ¼, ¼). Each run begins with a rough one in PBEsol, which in a charged cell gives a BRMIX warning, as it starts from neutral atoms. Every run is a single point at a structure that r²SCAN relaxed in our DFT code, in a cell that a learned potential had quenched. A defect's structure is a minimum from a search about one site. It needn't be the lowest there, nor its charge the stable one. The cell has one defect for about 100 O, and a uniform background cancels any charge. Its O are matched to the perfect film's by the least movement, which also names any vacant site, and a distance from the defect is from the nearest of that site and its H. r²SCAN and LAK are meta-GGAs, and HSE06 is a screened hybrid. A shift is a core electron's binding energy, as XPS sees it, less its element's mean in the perfect cell. An initial-state shift has no hole, and is that of the depth of r²SCAN's 1s level, for the metals too. A shift with the hole comes from the cost in total energy of taking an electron from one atom's O 1s, In 3d, Ga 2p or Zn 2p shell and out of the cell, while the valence electrons relax, without spin, and the atoms and the other core electrons are held. That cost less the 1s level's depth is set against its mean over eight O, or two atoms of that metal, drawn at random from the perfect cell, and the difference is added to the initial-state shift. A defect's cell is aligned with the perfect one on the levels of the half of the atoms that lie furthest from the defect. The atoms described are any hydroxyl's O, the nearest metal to any H on metal and, where electrons are trapped, the nearby metal or pair of metals whose spheres gain most s electrons in r²SCAN. Beside an H, those must also match the metals that hold the electrons in our DFT code. If that leaves no O or no metal, the most changed one is added, which is that within 4 Å whose 1s level the defect moves most, up or down. In, Ga and Zn count as bonded to O within 2.65, 2.35 and 2.5 Å, and to H within 2.45, 2.2 and 2.25, and H to O within 1.3.", "film's_making": "The film is modelled by 8 cubic, periodic and stoichiometric cells of 174 atoms, with no surface and no hydrogen of their own. A learned potential cooled each from a melt, at 10 K/ps from 1,900 to 700 K, at no pressure. r²SCAN relaxed the cells to zero pressure, though a cube keeps a shear stress of about 1 GPa, and aged them: it put a vacancy (neutral, and +2) or a proton at each O, or a hydride beside each metal atom, relaxed, undid that and relaxed again, and kept any form that was over 0.04 eV lower with no O–O or metal–metal bond. A wider search can still find lower ones. A sputtered or ALD film isn't made so, and its structure may differ.", "known_errors": "An initial-state shift can have the wrong sign beside a defect: in our first 450 or so defects, r²SCAN's hole added 0.4 to 1.0 eV at a hydroxyl, and took 0.3 to 1.0 eV from a metal with trapped electrons, 0.2 ± 0.1 from a hydride's metal and 0.1 ± 0.2 from an O beside a vacancy. Beside a charged defect that was alone, with no free carriers, the shifts would be roughly 0.2 eV higher for each positive charge and lower for each negative one, which can be 100% of them, and that isn't added. The few drawn atoms leave the zero of the shifts with a hole unsure by about 0.04 eV, or 8% of a shift of 0.5 eV. In five defects' cells, a cutoff of 600 eV or four k-points moved r²SCAN's shifts by at most 0.01 eV, or 2% of their mean size. Between gases, such shifts were within about 5% of those of PySCF with all electrons, though each metal had only two or three gases. No larger cell was tried, and no second code has repeated a film.", "lab_check": "Against hydroxyls' measured O 1s shifts in eight crystalline hydroxides and oxyhydroxides, r²SCAN's were 14% (0.16 eV) off on average, mostly too small, which passes our bar of 25%. LAK's and HSE06's were 12% off. In amorphous InGaZnO₄, ZnGa₂O₄ and ZnAl₂O₄, seven separations of O 1s from a metal's line, less the same in that metal's own oxide, were 92% (0.23 eV) off in r²SCAN, which misses that bar, though the sources themselves scatter by 0.1 to 0.3 eV. The shifts of metal–metal bonds in GaSe and InSe had the right sign and were 33% too small, but are too few for a test. No shift at a vacancy or a hydride was checked.", "series": "XPS shifts: added H atoms in amorphous In–Ga–Zn oxide (In:Ga:Zn = 1:4:1)", "cell": {"name": "cell 2, site 112", "atoms_with_no_defect": "In12 Ga48 Zn12 O102", "side_Å": 12.82, "film's_density_g/cm³": 5.53}, "charge": "+1", "hydrogen_is": "a hydroxyl", "atoms_within_4_Å_of_the_defect_or_described_below,_by_their_numbers_in_this_cell,_xyz_in_Å": "H 174: 0.00 0.00 0.00; O 94: 0.22 -0.94 0.09; O 107: -0.34 1.69 1.25; O 159: -1.94 0.72 -0.88; Ga 25: -0.96 -1.73 -1.11; Zn 61: 2.09 -0.97 0.85; Ga 17: -0.42 0.28 2.41; Ga 42: -1.16 2.24 -0.29; O 111: -0.46 -0.51 -2.58; O 173: 0.44 2.37 -1.40; Zn 68: 1.58 0.78 -2.20; O 93: 1.41 0.03 2.44; O 129: 2.68 -0.41 -1.07; O 77: -1.36 -1.29 2.45; O 110: -2.68 -1.70 -0.57; Ga 59: -2.10 0.58 -2.82; O 126: -0.16 -3.58 0.57; Ga 50: -3.66 -0.04 -0.50; O 161: 2.91 2.21 0.78; Ga 39: 1.90 3.28 -0.35; Ga 51: -0.90 -3.02 2.16; Ga 45: 2.61 1.45 2.45; O 85: -3.64 0.61 1.45; Ga 16: 3.84 0.99 -0.37; O 124: -0.79 -3.39 -1.97", "atoms": [{"line": "O 1s of atom 94", "is": "a hydroxyl's O", "neighbours_(and_how_many_O_each_metal_has)": "Ga at 1.86 Å (4 O), Zn at 2.02 Å (5 O); H at 0.969 Å", "from_the_defect_Å": 0.97, "in_the_perfect_film": "Ga at 1.80 Å (4 O), Ga at 1.94 Å (4 O), Zn at 1.97 Å (5 O)", "moved_from_there_Å": 0.14, "initial-state_shift_in_r²SCAN_eV": 0.71, "of_which_the_change_from_the_perfect_film_eV": 1.34, "shift_with_the_hole_eV": {"r²SCAN": 1.41, "LAK": 1.53, "HSE06": 1.41}}, {"line": "Ga 2p of atom 17", "is": "the most changed metal within 4 Å", "neighbours": "O at 1.83, 1.83, 1.85 and 1.91 Å; nearest metal In at 3.00 Å", "from_the_defect_Å": 2.47, "in_the_perfect_film": "O at 1.81, 1.82, 1.88 and 1.94 Å; nearest metal Zn at 2.85 Å", "moved_from_there_Å": 0.65, "initial-state_shift_in_r²SCAN_eV": 0.0, "of_which_the_change_from_the_perfect_film_eV": 0.39, "shift_with_the_hole_eV": {"r²SCAN": 0.05, "LAK": 0.03, "HSE06": 0.05}}], "other_atoms_within_4_Å": {"columns": "the atom (and its neighbours), its distance from the defect in Å, its initial-state shift in r²SCAN, and the change in that from the perfect film, in eV", "rows": ["O 107 (Ga2Zn) 2.13 -0.10 0.21", "O 159 (Ga3) 2.25 -0.50 0.06", "Ga 25 (4 O) 2.27 0.21 0.26", "Zn 61 (5 O) 2.45 0.16 0.29", "Ga 42 (4 O) 2.54 0.17 0.16", "O 111 (Ga3Zn) 2.67 0.63 -0.10", "O 173 (Ga3Zn) 2.79 1.40 0.11", "Zn 68 (5 O) 2.82 0.52 0.13", "O 93 (Ga2Zn) 2.82 -0.17 0.25", "O 129 (Ga2Zn2) 2.92 0.66 0.11", "O 77 (InGa2) 3.08 -0.07 0.13", "O 110 (InGa2) 3.22 -0.56 0.14", "Ga 59 (5 O) 3.56 -0.16 -0.06", "O 126 (Ga3) 3.63 0.16 0.20", "Ga 50 (6 O) 3.69 -0.52 0.06", "O 161 (Ga3) 3.74 0.45 -0.04", "Ga 39 (5 O) 3.81 0.42 0.00", "Ga 51 (4 O) 3.82 -0.34 0.09", "Ga 45 (5 O, was 4 O) 3.86 0.01 0.08", "O 85 (Ga3) 3.97 -0.46 0.07", "Ga 16 (5 O) 3.99 0.20 0.08", "O 124 (Ga4) 3.99 0.21 0.10"]}, "initial-state_shifts_in_r²SCAN_of_the_cell's_101_O_other_than_a_hydroxyl's": {"mean_change_from_the_perfect_film_of_the_12_within_4_Å_eV": 0.1, "greatest_eV": {"here": 1.4, "at_the_same_sites_in_the_perfect_film": 1.29}, "number_over_+0.8_eV": {"here": 1, "at_the_same_sites_in_the_perfect_film": 1}}, "rough_addition_to_the_shifts_beside_the_defect_if_it_were_alone,_with_no_background_or_free_carriers,_as_a_point_charge_in_the_film's_calculated_static_permittivity_eV": 0.22, "mean_seconds_for_one_hole_on_16_vCPUs,_with_the_last_two_starting_from_r²SCAN's_orbitals": {"the start in PBEsol": 326, "r²SCAN": 495, "LAK": 502, "HSE06": 3562}, "run_times": ["r²SCAN ground state, with core levels and field gradients, in VASP, 2 runs (174 to 175 atoms): 726 to 734 s each on 16 vCPUs (AMD EPYC).", "single points with a core hole in r²SCAN, then LAK, then HSE06, in VASP, 2 runs (175 atoms): 4,734 to 5,038 s each on 16 vCPUs (AMD EPYC).", "LAK ground state, with core levels and field gradients, in VASP (175 atoms): 854 s on 16 vCPUs (Intel Xeon).", "HSE06 ground state, with core levels and field gradients, in VASP (175 atoms): 3,757 s on 16 vCPUs (AMD EPYC)."]}